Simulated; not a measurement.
{"formula": "CuScO2", "space_group": "P6_3/mmc", "property": "point defect", "of": {"defect": "N on O's site"}, "method": {"name": "r²SCAN supercell at one k-point, searched from several starting structures in PBEsol, corrected for its size, and set against HSE06's band edges", "program": "VASP 6.6.1, with our DFT code for the band edges and the permittivity, and pydefect 0.10.1 for the correction", "known_error": "Twenty-four acceptors' levels were 0.26 eV from measured ones on average, and mostly too deep, and localised holes were up to 0.8 eV too deep; formation energies were 0.5 eV off for Schottky and Frenkel pairs, nearly all in halides, and a like calculation of neutral oxygen vacancies was 0.8 eV off."}, "notes": ["Charges from +1 to −1 were calculated, in a supercell of 72 atoms whose images lie 9.6 Å apart. There, at one mean-value k-point, away from Γ, VASP relaxed six defect structures with PBEsol, and then, with r²SCAN, the best at each charge that the defect held. A relaxation stops, often at its first step in the second functional, once it is predicted to gain under 4 meV more in the first or 8 meV in the second, and that gain is counted. One that runs out of steps may have up to 50 meV left. The size correction (after Kumagai and Oba) uses a static permittivity of 8.0 to 14.7 by axis.", "N₂ and O₂ are taken as no richer than at 1000 K and 1 bar, and all else is at 0 K.", "The remaining notes are on the crystal's structure and ground state.", "r²SCAN binds monovalent Cu in oxides too weakly against divalent Cu and the metal, by about 0.1 eV for each Cu atom in our test against measurement. So it makes Cu₂O unstable against CuO and Cu, though the real one is stable.", "r²SCAN puts Cu's and Ag's filled d levels too high, so such a compound's gap is typically 0.8 to 1.5 eV too narrow, and can close."], "caution": "Some of these results are doubtful; see the notes after them.", "structure": {"cell": {"a": 3.216, "c": 11.351}, "sites": [["Cu", "2c", "1/3", "2/3", 0.25], ["Sc", "2a", 0, 0, 0], ["O", "4f", "1/3", "2/3", 0.0895]], "relaxed_in": "r²SCAN", "starting_structure": "a measured one from the Crystallography Open Database"}, "values": {"host_band_gap_eV": 3.67, "stable_charges": [0, -1], "further_charges_may_be_stable": true, "transition_levels": [{"charges": "0/-1", "above_valence_band_eV": 0.8, "below_conduction_band_eV": 2.86, "kind": "hole localised at the defect"}], "formation_energy_with_fermi_level_at_valence_band_top_eV": {"0": 4.22, "-1": 5.02}, "formation_energy_with_fermi_level_in_mid_gap_eV": 3.19, "growth_for_these_energies": {"favours_the_defect": "most", "chemical_potentials_from_elements_at_0_K_eV": {"N": -1.03, "O": -1.54}, "in_equilibrium_with": ["the phases into which the crystal would decompose, in its place", "elemental Cu", "N₂ gas at 1000 K and 1 bar", "solid Sc₂O₃ from the Materials Project"]}, "unpaired_electrons": {"0": 1, "-1": 0}, "capture_of_a_carrier": {"charge_before": 0, "captures": "electron", "zero_phonon_line_eV": 2.86, "relaxation_energy_eV": 0.46, "mean_phonon_energy_meV": 69, "huang_rhys_factor": 6.7, "classical_barrier_to_nonradiative_capture_eV": 3.11, "emission_peak_if_radiative_eV": 2.4, "emission_width_at_300_K_eV": 0.45}}, "ground_state": {"method": "r²SCAN", "program": "our DFT code", "energy_above_hull_meV_per_atom": 12, "magnetic_order": "none"}, "notes_on_the_results": {"notes": ["Aligned by the mean electrostatic potential, HSE06's valence-band top lies 0.69 eV below r²SCAN's, and its conduction-band bottom 0.36 eV above r²SCAN's, whose gap is 2.62 eV with the supercell's settings. Unless it is said below, a deep level stays put while those edges move, so its depth changes by that edge's shift.", "At the level (0/−1) the hole is localised on and around one Cu (one with 1 N and 1 O neighbours). Its energy is taken from the orbital that it empties, in the distorted cell with that orbital filled, since r²SCAN would spread it out, and moves with the valence-band top from r²SCAN to HSE06. It isn't known whether the defect can turn positive, since no starting structure put a second hole into the first one's distortion.", "At a charge of −1, it has 1 Cu at 1.79 Å and 3 Sc at 2.08 Å, where O had 1 Cu at 1.82 Å and 3 Sc at 2.12 Å. At a charge of 0 the defect has the localised hole. 51% of its orbital is on one Cu, with 22% on one N nearby. The Cu's bond to N, of 1.79 Å, shortens by 0.05 Å, and its bond to O, of 1.84 Å, shortens by 0.02 Å.", "These energies put the crystal 12 meV per atom above its competing phases of other formulas, which is within the functional's error, so it is taken as level with them, which narrows the chemical potentials' range or fixes them.", "At a charge of 0 the defect can capture an electron from the conduction-band bottom, which frees 2.86 eV. The atoms then move, by 1.6 amu^½ Å in mass-weighted distance, and give 0.46 eV to phonons, so the emission peaks at 2.40 eV. Of that relaxation, 0.19 eV is the correction for the cell's size, mostly for the ions' polarisation beyond it. The motion and its forces are only those within the cell. By the forces that set off that motion, the phonons' mean energy is 69 meV, and so the Huang–Rhys factor is 6.7. That makes the band 0.42 eV wide at half its height in the cold, and 0.45 eV at 300 K. The two states' parabolas cross 3.1 eV up, which is the classical barrier to capture without light. Any error in HSE06's gap passes into these energies. Stiff modes rule the phonons' mean energy, so the Huang–Rhys factor is a lower bound. The electron is taken from its band's edge, though by this method it first traps itself in this crystal, by perhaps 0.50 eV, which would lower the zero-phonon line by as much. In our tests in GaN, this method's emission peaks were 0.15 to 0.9 eV too low.", "Only the nearest neighbours are listed, so longer bonds may be left out. HSE06 often makes so wide a gap too narrow, by a few tenths of an eV or, in the widest, by over 2 eV, so levels may lie further from one edge or both than is given, and one just inside the true gap may be missed. The edges' error also passes into the formation energies of charged states, and of those with a shallow or localised carrier."]}, "run_times": {"this_property": ["Our DFT code, r²SCAN single point (8 atoms, 98 k-points): 5 s on 4 vCPUs (AMD EPYC).", "Our DFT code, HSE06 single point with band energies (8 atoms, 98 k-points, bands at 4 k-points): 30 s on 16 vCPUs (AMD EPYC).", "Our DFT code, r²SCAN single point with band energies (8 atoms, 243 k-points, bands at 4 k-points): 5 s on 4 vCPUs (AMD EPYC).", "Our DFT code, r²SCAN DFPT Γ-point phonons, permittivity and Born charges with their ground state (8 atoms, 243 k-points, further k-points of its own for the field's response): 18 s on 16 vCPUs (AMD EPYC).", "pydefect, finite-size charge corrections, 10 runs: 2 to 4 s each on 4 vCPUs (AMD EPYC), summing to 25 s.", "Its runs, timed or not, include those on the perfect crystal, and any on an element, but not those behind its hull of competing phases."]}}